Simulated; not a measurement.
{"formula": "Ba2NH", "space_group": "R-3m", "property": "effective masses", "method": {"name": "r²SCAN without spin–orbit coupling or phonons, as the bare bands' conductivity masses, averaged over each edge's carriers at 300 K", "program": "The DFT code and BoltzTraP2 26.3.1", "known_error": "In our tests against HSE06 with spin–orbit coupling, r²SCAN's mean masses were 8% off for the electrons of 12 semiconductors and 13% off for the holes of nine, which were mostly too light."}, "notes": ["A carrier's mass is the harmonic mean over directions.", "The distance to the next band is the least at one k-point, among the states within 0.1 eV of the edge.", "Coordinates of k are in the reciprocal axes of the conventional cell.", "The remaining notes are on the crystal's structure and ground state.", "A real form can lie above another if it is made at high pressure or temperature. DFT can also misrank two forms, as r²SCAN puts rutile above anatase, and hcp Co above bcc.", "The gap in r²SCAN is typically 20 to 30% too narrow, by our tests."], "values": {"electron_mass_mₑ": 0.92, "electron_masses_by_direction_mₑ": {"in the ab plane": 0.88, "along c": 1.0}, "electron_density_of_states_mass_mₑ": 2.0, "effective_density_of_conduction_states_at_300_K_per_cm3": 6.9e+19, "conduction_bottom_at": "zone-boundary point k = (0, 0.5, 1)", "distance_to_the_next_conduction_band_eV": 1.14, "hole_mass_mₑ": 1.3, "hole_masses_by_direction_mₑ": {"in the ab plane": 1.4, "along c": 1.3}, "hole_density_of_states_mass_mₑ": 6.3, "effective_density_of_valence_states_at_300_K_per_cm3": 3.9e+20, "valence_top_at": "near k = (0.26, 0.24, 1.5)", "distance_to_the_next_valence_band_eV": 0.19}, "structure": {"cell": {"a": 4.008, "c": 20.714}, "sites": [["Ba", "6c", 0, 0, 0.2609], ["N", "3a", 0, 0, 0], ["H", "3b", 0, 0, 0.5]], "relaxed_in": "r²SCAN", "starting_structure": "a measured one from the Crystallography Open Database"}, "ground_state": {"method": "r²SCAN", "program": "dft", "energy_above_hull_meV_per_atom": 13, "magnetic_order": "none"}, "notes_on_the_results": {"notes": ["The remaining notes are on the crystal's structure and ground state.", "The crystal lies 13 meV per atom above another structure of this formula, one from OQMD in space group P-3m1."]}, "run_times": {"this_property": ["r²SCAN single point with band energies, 6 runs (4 atoms, 108 k-points): from 5 s (bands at 1 k-point) to 10 s (bands at 320 k-points) on 4 vCPUs (AMD EPYC), summing to 45 s.", "BoltzTraP2, band interpolation and Boltzmann transport (4 atoms, 4 bands, 565 irreducible k-points): 8 s on 4 vCPUs (AMD EPYC).", "Together these used 3.5 vCPU-minutes."]}}